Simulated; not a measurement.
{"film": "amorphous In–Ga–Zn oxide (In:Ga:Zn = 3:2:1)", "defect": "one added H", "method": "Plane-wave PAW DFT in VASP 6.6.1, with the potentials In_d, Ga_d_GW, Zn, O and H, at 450 eV, in a periodic amorphous cell of about 72 metal atoms, made self-consistent at the one k-point (¼, ¼, ¼). Each run begins with a rough one in PBEsol, which in a charged cell gives a BRMIX warning, as it starts from neutral atoms. Every run is a single point at a structure that r²SCAN relaxed in our DFT code, in a cell that a learned potential had quenched. A defect's structure is a minimum from a search about one site. It needn't be the lowest there, nor its charge the stable one. The cell has one defect for about 100 O, and a uniform background cancels any charge. Its O are matched to the perfect film's by the least movement, which also names any vacant site, and a distance from the defect is from the nearest of that site and its H. r²SCAN and LAK are meta-GGAs, and HSE06 is a screened hybrid. A shift is a core electron's binding energy, as XPS sees it, less its element's mean in the perfect cell. An initial-state shift has no hole, and is that of the depth of r²SCAN's 1s level, for the metals too. A shift with the hole comes from the cost in total energy of taking an electron from one atom's O 1s, In 3d, Ga 2p or Zn 2p shell and out of the cell, while the valence electrons relax, without spin, and the atoms and the other core electrons are held. That cost less the 1s level's depth is set against its mean over eight O, or two atoms of that metal, drawn at random from the perfect cell, and the difference is added to the initial-state shift. A defect's cell is aligned with the perfect one on the levels of the half of the atoms that lie furthest from the defect. The atoms described are any hydroxyl's O, the nearest metal to any H on metal and, where electrons are trapped, the nearby metal or pair of metals whose spheres gain most s electrons in r²SCAN. Beside an H, those must also match the metals that hold the electrons in our DFT code. If that leaves no O or no metal, the most changed one is added, which is that within 4 Å whose 1s level the defect moves most, up or down. In, Ga and Zn count as bonded to O within 2.65, 2.35 and 2.5 Å, and to H within 2.45, 2.2 and 2.25, and H to O within 1.3.", "film's_making": "The film is modelled by 8 cubic, periodic and stoichiometric cells of 174 atoms, with no surface and no hydrogen of their own. A learned potential cooled each from a melt, at 10 K/ps from 1,900 to 700 K, at no pressure. r²SCAN relaxed the cells to zero pressure, though a cube keeps a shear stress of about 1 GPa, and aged them: it put a vacancy (neutral, and +2) or a proton at each O, or a hydride beside each metal atom, relaxed, undid that and relaxed again, and kept any form that was over 0.04 eV lower with no O–O or metal–metal bond. A wider search can still find lower ones. A sputtered or ALD film isn't made so, and its structure may differ.", "known_errors": "An initial-state shift can have the wrong sign beside a defect: in our first 450 or so defects, r²SCAN's hole added 0.4 to 1.0 eV at a hydroxyl, and took 0.3 to 1.0 eV from a metal with trapped electrons, 0.2 ± 0.1 from a hydride's metal and 0.1 ± 0.2 from an O beside a vacancy. Beside a charged defect that was alone, with no free carriers, the shifts would be roughly 0.2 eV higher for each positive charge and lower for each negative one, which can be 100% of them, and that isn't added. The few drawn atoms leave the zero of the shifts with a hole unsure by about 0.04 eV, or 8% of a shift of 0.5 eV. In five defects' cells, a cutoff of 600 eV or four k-points moved r²SCAN's shifts by at most 0.01 eV, or 2% of their mean size. Between gases, such shifts were within about 5% of those of PySCF with all electrons, though each metal had only two or three gases. No larger cell was tried, and no second code has repeated a film.", "lab_check": "Against hydroxyls' measured O 1s shifts in eight crystalline hydroxides and oxyhydroxides, r²SCAN's were 14% (0.16 eV) off on average, mostly too small, which passes our bar of 25%. LAK's and HSE06's were 12% off. In amorphous InGaZnO₄, ZnGa₂O₄ and ZnAl₂O₄, seven separations of O 1s from a metal's line, less the same in that metal's own oxide, were 92% (0.23 eV) off in r²SCAN, which misses that bar, though the sources themselves scatter by 0.1 to 0.3 eV. The shifts of metal–metal bonds in GaSe and InSe had the right sign and were 33% too small, but are too few for a test. No shift at a vacancy or a hydride was checked.", "series": "XPS shifts: added H atoms in amorphous In–Ga–Zn oxide (In:Ga:Zn = 3:2:1)", "cell": {"name": "cell 2, site 113", "atoms_with_no_defect": "In36 Ga24 Zn12 O102", "side_Å": 13.08, "film's_density_g/cm³": 6.15}, "charge": "−1", "hydrogen_is": "a hydroxyl", "atoms_within_4_Å_of_the_defect_or_described_below,_by_their_numbers_in_this_cell,_xyz_in_Å": "H 174: 0.00 0.00 0.00; O 135: 0.73 -0.31 -0.65; O 129: -0.79 0.27 1.21; Ga 48: 1.94 -1.20 0.54; Zn 70: -1.33 2.06 0.60; Ga 36: 0.47 0.93 2.39; In 24: -2.61 -0.91 0.55; In 19: -0.32 -2.55 -1.22; O 106: -2.08 -1.47 -1.40; O 96: 2.12 0.06 2.03; O 163: -1.14 -2.66 0.74; O 139: 1.00 2.47 1.39; In 27: 0.87 0.02 -2.89; O 133: -0.39 2.85 -1.11; O 172: -2.79 1.26 -0.63; In 29: 1.75 2.52 -0.77; O 113: 1.66 -2.83 -0.55; O 115: 1.64 -2.41 2.05; O 134: 2.21 1.51 -2.48; O 157: -1.37 0.51 -3.47; O 137: 0.42 -1.96 -3.23; O 90: 3.68 -1.18 -0.11; In 35: -2.01 2.24 -2.45; In 3: -5.26 -0.43 1.64", "about_this_form": ["A wider search in r²SCAN has since found a lower form at this site and charge.", "Its H is bonded as at charge +1, and metals nearby trap the two further electrons. Except in Ga-rich films with no In, such forms nearly always lie over their site's form at +1 in HSE06, even with the Fermi level at the conduction edge.", "The film doesn't go back once this defect is undone, so its changes include a lasting rearrangement."], "atoms": [{"line": "O 1s of atom 135", "is": "a hydroxyl's O", "neighbours_(and_how_many_O_each_metal_has)": "Ga at 1.92 Å (5 O), In at 2.26 Å (6 O), In at 2.54 Å (6 O); H at 1.028 Å", "from_the_defect_Å": 1.03, "in_the_perfect_film": "Ga at 1.89 Å (5 O), Zn at 2.01 Å (4 O), In at 2.27 Å (6 O), In at 2.41 Å (6 O)", "moved_from_there_Å": 0.25, "initial-state_shift_in_r²SCAN_eV": 0.79, "of_which_the_change_from_the_perfect_film_eV": 0.39, "shift_with_the_hole_eV": {"r²SCAN": 1.27, "LAK": 1.41, "HSE06": 1.29}}, {"line": "In 3d of atom 3", "is": "a metal with a share of the trapped electrons", "neighbours": "O at 2.16, 2.28, 2.31 and 2.38 Å; nearest metal In at 2.89 Å", "from_the_defect_Å": 5.52, "in_the_perfect_film": "O at 2.04, 2.13, 2.13, 2.22 and 2.24 Å; nearest metal Ga at 2.92 Å", "moved_from_there_Å": 0.62, "s_electrons_gained_in_r²SCAN": 0.15, "initial-state_shift_in_r²SCAN_eV": 0.58, "of_which_the_change_from_the_perfect_film_eV": 0.08, "shift_with_the_hole_eV": {"r²SCAN": -0.02, "LAK": 0.0, "HSE06": -0.05}}, {"line": "In 3d of atom 24", "is": "a metal with a share of the trapped electrons", "neighbours": "O at 2.10, 2.27, 2.30, 2.39 and 2.47 Å; nearest metal In at 2.89 Å", "from_the_defect_Å": 2.82, "in_the_perfect_film": "O at 2.10, 2.10, 2.17, 2.22, 2.25 and 2.45 Å; nearest metal Zn at 2.96 Å", "moved_from_there_Å": 0.91, "s_electrons_gained_in_r²SCAN": 0.06, "initial-state_shift_in_r²SCAN_eV": 0.36, "of_which_the_change_from_the_perfect_film_eV": -0.12, "shift_with_the_hole_eV": {"r²SCAN": -0.15, "LAK": -0.15, "HSE06": -0.21}}], "other_atoms_within_4_Å": {"columns": "the atom (and its neighbours), its distance from the defect in Å, its initial-state shift in r²SCAN, and the change in that from the perfect film, in eV", "rows": ["O 129 (InGaZn, was Ga2Zn) 1.47 0.13 -0.19", "Ga 48 (5 O) 2.35 0.37 -0.08", "Zn 70 (6 O, was 4 O) 2.52 -0.04 -0.40", "Ga 36 (4 O) 2.60 0.39 0.27", "In 19 (6 O) 2.84 -0.05 0.08", "O 106 (In3, was In4) 2.91 -0.48 -0.34", "O 96 (Ga2Zn2) 2.93 0.43 0.02", "O 163 (In3Zn) 2.99 -0.11 -0.25", "O 139 (In2GaZn2, was In2GaZn) 3.01 0.27 0.16", "In 27 (6 O) 3.01 -0.18 0.15", "O 133 (In3Zn) 3.08 0.09 -0.37", "O 172 (In2Zn2, was In3Zn2) 3.13 -0.38 -0.64", "In 29 (5 O) 3.16 -0.15 -0.03", "O 113 (In2Ga2) 3.33 -0.23 -0.15", "O 115 (In2GaZn) 3.56 0.21 -0.05", "O 134 (In2GaZn) 3.65 -0.60 0.00", "O 157 (In3Zn) 3.76 0.30 -0.11", "O 137 (In3Ga) 3.80 0.22 0.15", "O 90 (Ga3) 3.87 0.04 -0.17", "In 35 (5 O) 3.88 0.00 -0.28"]}, "initial-state_shifts_in_r²SCAN_of_the_cell's_101_O_other_than_a_hydroxyl's": {"mean_change_from_the_perfect_film_of_the_13_within_4_Å_eV": -0.15, "greatest_eV": {"here": 0.77, "at_the_same_sites_in_the_perfect_film": 0.97}, "number_over_+0.8_eV": {"here": 0, "at_the_same_sites_in_the_perfect_film": 3}}, "rough_addition_to_the_shifts_beside_the_defect_if_it_were_alone,_with_no_background_or_free_carriers,_as_a_point_charge_in_the_film's_calculated_static_permittivity_eV": -0.19, "mean_seconds_for_one_hole_on_16_vCPUs,_with_the_last_two_starting_from_r²SCAN's_orbitals": {"the start in PBEsol": 273, "r²SCAN": 410, "LAK": 532, "HSE06": 2796}, "run_times": ["r²SCAN ground state, with core levels and field gradients, in VASP, 2 runs (174 to 175 atoms): 671 to 759 s each on 16 vCPUs (AMD EPYC, Intel Xeon).", "single points with a core hole in r²SCAN, then LAK, then HSE06, in VASP, 3 runs (175 atoms): 3,411 to 4,955 s each on 16 vCPUs (AMD EPYC, Intel Xeon).", "LAK ground state, with core levels and field gradients, in VASP (175 atoms): 846 s on 16 vCPUs (Intel Xeon).", "HSE06 ground state, with core levels and field gradients, in VASP (175 atoms): 3,747 s on 16 vCPUs (AMD EPYC)."]}